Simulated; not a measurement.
{"formula": "BaPb5S6", "space_group": "C2/m", "property": "phonon spectrum", "method": {"name": "harmonic phonons by finite displacements in r²SCAN+rVV10", "program": "The DFT code for the forces and phonopy 4.13 for the interpolation, with our own scripts for the force constants and sums", "known_error": "In our tests of r²SCAN on insulators without moments, the highest optical frequency at Γ, without any longitudinal shift, was typically 1.3% from the measured one (91 crystals) and the entropy at 298 K 1.2% (62), with nine in ten within about 6 and 4%, but one soft polar mode was 30% too low."}, "notes": ["The force constants are from frozen waves at 6 distinct wavevectors, on a superlattice that is at least 14 Å across. One further wave was calculated apart, and the interpolation doesn't use it.", "The LO–TO splitting is from Born charges and ε∞ found by perturbation theory with r²SCAN.", "The optical frequencies at Γ are without the shift of the longitudinal modes.", "The sums over the modes are given whether or not the crystal survives to each temperature, and leave out anharmonicity and thermal expansion.", "An instability between the calculated wavevectors could be missed, as could a weak one to a uniform strain.", "The Debye temperature is that of a Debye spectrum with the same mean frequency, and can lie far from the usual one, which rests on the sound waves.", "Wavevectors q are in the reciprocal axes of the conventional cell. After ≡ comes the shortest equivalent one.", "The vibrations are calculated without spin–orbit coupling, which can shift them with such heavy atoms.", "The remaining notes are on the crystal's structure and ground state.", "Without spin–orbit coupling, the gap in r²SCAN+rVV10 of a compound of Pb, Bi or Po can be far wider than the real one, as it is in PbTe and Bi₂Te₃.", "With spin–orbit coupling a gap in r²SCAN+rVV10 is usually too narrow, so it needn't be nearer the real one than the gap without."], "caution": "Some of these results are doubtful; see the notes after them.", "values": {"has_imaginary_modes": false, "highest_frequency_cm-1": 255, "optical_frequencies_at_gamma_cm-1": [37, 44, 45, 47, 49, 50, 50, 51, 52, 53, 69, 82, 82, 84, 84, 90, 95, 98, 112, 133, 138, 147, 170, 175, 180, 186, 200, 201, 204, 204, 222, 228, 244], "highest_longitudinal_frequency_at_gamma_cm-1": 251, "frequencies_at_zone_boundary_cm-1": {"q = (1, 0, 0) ≡ (0, 1, 0)": [25, 35, 37, 38, 40, 44, 47, 47, 49, 51, 52, 53, 56, 62, 76, 83, 85, 88, 91, 96, 97, 115, 131, 139, 150, 175, 178, 181, 185, 202, 203, 206, 217, 235, 237, 255], "q = (0, 0, 1/2)": [34, 35, 39, 40, 44, 49, 49, 50, 50, 58, 61, 65, 71, 83, 84, 85, 89, 95, 99, 114, 128, 131, 149, 149, 149, 154, 168, 185, 187, 196, 205, 206, 224, 227, 245, 247], "q = (1/2, 1/2, 1/2)": [34, 36, 36, 39, 42, 42, 44, 47, 48, 49, 51, 51, 66, 69, 70, 76, 83, 83, 90, 102, 104, 118, 124, 151, 156, 168, 173, 181, 188, 200, 205, 210, 213, 230, 233, 249], "q = (1/2, 1/2, 0)": [36, 37, 38, 41, 43, 47, 47, 51, 52, 56, 60, 65, 66, 79, 83, 85, 90, 95, 98, 104, 130, 136, 148, 152, 152, 159, 160, 185, 186, 196, 199, 210, 223, 224, 237, 244], "q = (1, 0, 1/2) ≡ (0, 1, 1/2)": [38, 39, 41, 44, 44, 44, 46, 46, 52, 52, 53, 62, 72, 81, 82, 91, 91, 94, 99, 109, 125, 134, 149, 152, 153, 159, 164, 184, 192, 192, 194, 213, 226, 226, 228, 235]}, "dispersion_cm-1": {"(ζ, 0, 0)": {"ζ = 0": [0, 0, 0, 43, 44, 45, 49, 50, 50, 51, 52, 53, 61, 70, 82, 82, 84, 90, 93, 98, 112, 133, 138, 143, 166, 170, 175, 186, 194, 201, 204, 204, 222, 228, 244, 245], "ζ = 1/2*": [32, 36, 39, 42, 44, 44, 47, 47, 51, 58, 58, 62, 73, 84, 84, 92, 94, 95, 109, 114, 119, 132, 142, 147, 150, 158, 160, 184, 188, 191, 204, 212, 222, 227, 232, 247], "ζ = 1": [25, 35, 37, 38, 40, 44, 47, 47, 49, 51, 52, 53, 56, 62, 76, 83, 85, 88, 91, 96, 97, 115, 131, 139, 150, 175, 178, 181, 185, 202, 203, 206, 217, 235, 237, 255]}, "(0, ζ, 0)": {"ζ = 0": [0, 0, 0, 37, 44, 45, 47, 49, 50, 50, 51, 53, 62, 69, 82, 84, 84, 90, 95, 96, 112, 133, 138, 147, 160, 175, 180, 186, 200, 200, 204, 204, 207, 228, 244, 251], "ζ = 1/2*": [15, 24, 37, 40, 42, 42, 47, 49, 49, 51, 53, 57, 62, 65, 67, 74, 87, 97, 98, 104, 108, 113, 122, 154, 156, 176, 178, 181, 185, 197, 205, 207, 219, 234, 238, 252], "ζ = 1": [25, 35, 37, 38, 40, 44, 47, 47, 49, 51, 52, 53, 56, 62, 76, 83, 85, 88, 91, 96, 97, 115, 131, 139, 150, 175, 178, 181, 185, 202, 203, 206, 217, 235, 237, 255]}, "(0, 0, ζ)": {"ζ = 0": [0, 0, 0, 42, 44, 45, 48, 49, 50, 50, 52, 53, 66, 74, 82, 82, 84, 90, 94, 98, 112, 133, 138, 141, 169, 170, 175, 186, 191, 201, 204, 204, 222, 228, 244, 245], "ζ = 1/4*": [19, 24, 36, 44, 46, 46, 48, 49, 50, 52, 60, 61, 66, 83, 84, 89, 90, 97, 99, 102, 114, 121, 130, 152, 160, 170, 173, 181, 187, 199, 204, 206, 224, 228, 245, 247], "ζ = 1/2": [34, 35, 39, 40, 44, 49, 49, 50, 50, 58, 61, 65, 71, 83, 84, 85, 89, 95, 99, 114, 128, 131, 149, 149, 149, 154, 168, 185, 187, 196, 205, 206, 224, 227, 245, 247]}}, "density_of_states": {"bin_width_cm-1": 20, "percent_of_modes": [1, 7, 24, 8, 11, 8, 6, 5, 6, 8, 6, 7, 3]}, "mean_frequency_cm-1": 115, "mean_frequency_by_element_cm-1": {"Ba": 92, "Pb": 58, "S": 167}, "debye_temperature_of_the_mean_frequency_K": 221, "widest_gap_cm-1": 0, "zero_point_energy_meV_per_atom": 21.5, "vibrational_free_energy_meV_per_atom": {"50 K": 20, "100 K": 12, "200 K": -18, "298 K": -59, "600 K": -229, "1000 K": -515}, "vibrational_entropy_J_per_K_mol_atoms": {"50 K": 9.4, "100 K": 20.5, "200 K": 35.4, "298 K": 44.9, "600 K": 62.0, "1000 K": 74.7}, "isochoric_heat_capacity_J_per_K_mol_atoms": {"50 K": 12.5, "100 K": 19.3, "200 K": 23.2, "298 K": 24.1, "600 K": 24.7, "1000 K": 24.9}, "isochoric_specific_heat_at_298_K_J_per_g_K": 0.212, "mean_on_site_force_constant_N_per_m": {"Ba": 84, "Pb": 50, "S": 58}, "rms_displacement_along_one_axis_at_298_K_Å": null, "rms_displacement_along_one_axis_at_0_K_Å": null, "rms_displacement_by_axis_at_298_K_Å": null}, "structure": {"cell": {"a": 7.395, "b": 12.752, "c": 7.359, "beta": 109.4}, "sites": [["Ba", "2a", 0, 0, 0], ["Pb", "2d", 0, 0.5, 0.5], ["Pb", "4g", 0, 0.3356, 0], ["Pb", "4h", 0, 0.1687, 0.5], ["S", "4i", 0.2624, 0, 0.7511], ["S", "8j", 0.242, 0.3285, 0.7433]], "relaxed_in": "r²SCAN+rVV10", "starting_structure": "a calculated one from the Alexandria database"}, "ground_state": {"method": "r²SCAN+rVV10", "program": "dft", "energy_above_hull_meV_per_atom": 6, "magnetic_order": "none"}, "notes_on_the_results": {"notes": ["No mode is imaginary at the wavevectors that were calculated. Between them the interpolation dips to 21i cm⁻¹ in a few modes, which is probably its own error. Calculated directly at q = (1/5, 1/5, 1/5), where it gave 20i, the lowest mode is 23 cm⁻¹. At its other dips, calculated directly, the lowest mode is 30 cm⁻¹ at q = (1/4, 3/4, 1/4).", "The zone's boundary is listed only where a wave doubles the cell. The softest mode there has 76% of its kinetic energy on Pb, 13% on Ba and 11% on S.", "The spectrum has no gap wider than 6 cm⁻¹.", "The displacements are unsettled and may be far off, and the sums at 50 to 200 K are less sure than the rest, since they rest on the longest waves, which the interpolation makes too soft.", "The dispersion's lines are in the reciprocal axes of the conventional cell, and run from Γ up to the wave that doubles the primitive cell. A point with * is interpolated, which is least sure for the lowest branches, and can make a real mode imaginary. At ζ = 0 the longitudinal modes have their shift for that direction. Here the interpolation may well make the lowest modes too soft."]}, "run_times": {"this_property": ["r²SCAN+rVV10 single point, 137 runs: from 9 s (12 atoms, 96 k-points) to 1.7 min (60 atoms, 20 k-points) on 16 vCPUs, summing to 87 min.", "r²SCAN DFPT permittivity and Born charges with their ground state (12 atoms, 80 k-points, 7×7×7 k-mesh for the density and further k-points of its own for the field's response): 3.5 min on 16 vCPUs (Intel Xeon).", "phonopy, phonon spectrum and thermal properties from given force constants (12 atoms): 7 s on 4 vCPUs (Intel Xeon).", "phonopy, phonon density of states from given force constants (12 atoms): 3 s on 4 vCPUs (Intel Xeon).", "phonopy, phonon dispersion from given force constants (12 atoms): 1 s on 4 vCPUs (Intel Xeon).", "Together these used 24 vCPU-hours."]}}